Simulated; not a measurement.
{"material": "amorphous Si₈₇Y₁₃ oxide", "family": "silicate glasses and oxynitrides", "design": {"base": "Si", "second": "Y", "second_percent": 13, "third": null, "third_percent": 0, "fourth": null, "fourth_percent": 0, "nitrogen": 0}, "nominal_atomic_percent": {"O": 65.93, "Si": 29.64, "Y": 4.43}, "method": "One cell of this glass, which learned potentials quenched from the melt and DFT then relaxed. One cell's values scatter about the glass's. Springs kept the hot anions from pairing. So fast a quench leaves more disorder than a real glass has, and the composition may really crystallise or unmix. VASP then calculated the cells in r²SCAN+rVV10 at one k-point, without spin. A cell counts as relaxed if no force is over 0.15 eV/Å. A learned potential proposes how the ions follow a strain or a field, and directions in which it slides are pinned. That can leave one cell's modulus a fifth too high. The moduli are Voigt's averages, an upper bound. Neighbours are counted within 1.32 times the cation's usual distance to its three nearest anions, and their means are over the cations. The mean bond length averages each kind of bond's median. The formation energy is from the elements' crystals and molecules, whose runs had their own cutoff and k-meshes, with no correction. The electrons' responses are plain r²SCAN's. The spectrum is of independent electrons on a finer mesh, with the empty bands raised by HSE06's shift. Tauc's line is fitted where α is 30,000 to 200,000 per cm, and no gap is given where it ends well below the cells' lowest transitions. The index is at 633 nm, from ε∞ in a finite field, with that spectrum's dispersion.", "check_against_measurements": {"summary": "Against measurements on dense films and bulk glasses of oxides and oxynitrides, this method's mean error, and its root-mean-square error in a change, were: density 1% low and 5% (45 cases); Young's modulus 18% low and 21% (29 cases); index 1% high and 3% (34 cases); dielectric constant κ 3% low and 37% (76 cases); Tauc gap 13% low and 23% (31 cases, and 1 with no value). Over amorphous materials of all sorts, they were 1% high and 2% for 50 bond lengths, and 1% high and 13% for 53 coordination numbers. No formation energy or thermal conductivity was compared.", "properties": {"density": {"bar": "met", "least_change_taken_as_resolved": "12%"}, "Young's modulus": {"bar": "missed, with an error in a change of 21% (23% among films), against a bar of 11% and 64% for predicting no change", "least_change_taken_as_resolved": "26%"}, "refractive index": {"bar": "missed, with an error in a change of 4.1% among films, against a bar of 3.5% and 19% for predicting no change", "least_change_taken_as_resolved": "7%"}, "dielectric constant κ": {"bar": "missed, with an error in a change of 37% (45% among films), against a bar of 15% and 90% for predicting no change", "least_change_taken_as_resolved": "57%"}, "Tauc gap": {"bar": "missed, with an error in a change of 23%, against a bar of 9% and 39% for predicting no change", "least_change_taken_as_resolved": "26%"}, "mean bond length": {"bar": "missed, with an error in a change of 2.7% among films, against a bar of 2% and 22% for predicting no change", "least_change_taken_as_resolved": "4%"}, "mean coordination number": {"bar": "missed, with an error in a change of 13% (15% among films), against a bar of 10% and 69% for predicting no change", "least_change_taken_as_resolved": "17%"}}}, "atoms_in_the_cell": {"O": 66, "Si": 30, "Y": 4}, "density_g_per_cm3": 2.585, "youngs_modulus_gpa": 59.151, "mean_coordination": 4.088, "mean_bond_length_angstrom": 1.703, "formation_energy_ev_per_atom": -3.033, "static_dielectric_constant": 5.075, "refractive_index": 1.53, "tauc_gap_ev": 6.782, "bulk_modulus_gpa": 41.083, "shear_modulus_gpa": 23.472, "electronic_dielectric_constant": 2.313, "hse06_gap_between_levels_at_gamma_ev": 5.714, "failures": [], "structure_from_the_learned_potential": {"cubic_cell_side_angstrom": 11.325, "positions_angstrom": {"O": [[10.12, 2.071, 1.64], [7.784, 9.224, 4.866], [8.084, 8.839, 0.182], [6.653, 0.285, 4.891], [6.857, 4.422, 0.378], [1.444, 2.632, 1.452], [5.274, 6.086, 1.329], [5.179, 1.262, 9.399], [4.988, 2.42, 4.239], [1.549, 6.711, 4.214], [9.894, 1.433, 8.92], [3.517, 10.732, 9.773], [8.415, 0.986, 6.811], [3.368, 0.775, 7.336], [5.028, 0.015, 0.56], [11.263, 3.305, 10.329], [1.183, 1.817, 8.633], [0.63, 9.033, 6.48], [3.113, 7.123, 0.789], [5.003, 7.929, 8.036], [9.731, 5.546, 7.786], [3.233, 7.969, 5.967], [0.523, 5.114, 1.003], [5.657, 4.641, 5.453], [5.323, 8.451, 10.547], [6.312, 4.152, 2.933], [3.961, 2.314, 2.022], [7.773, 6.166, 2.289], [8.739, 9.815, 2.531], [1.741, 9.314, 4.177], [0.315, 2.156, 3.757], [2.825, 8.239, 9.501], [2.717, 4.006, 3.689], [1.068, 10.042, 8.904], [7.975, 10.713, 8.892], [5.747, 9.955, 3.218], [8.327, 2.384, 11.073], [1.563, 2.475, 6.148], [10.387, 9.819, 4.516], [4.331, 6.089, 10.038], [10.635, 8.126, 8.514], [1.777, 9.903, 0.105], [5.377, 9.635, 5.974], [7.916, 5.817, 4.882], [10.197, 10.555, 7.575], [7.525, 1.621, 2.173], [0.799, 0.111, 5.431], [8.511, 6.853, 9.319], [11.182, 5.979, 9.95], [7.019, 5.793, 7.361], [7.412, 2.722, 5.044], [0.21, 0.659, 10.799], [9.389, 4.794, 0.019], [10.008, 5.005, 3.44], [5.757, 7.208, 5.611], [9.474, 7.549, 3.688], [2.737, 1.316, 4.085], [10.608, 9.639, 0.591], [0.619, 0.166, 1.956], [8.761, 0.048, 0.485], [7.837, 4.209, 9.263], [5.895, 1.783, 6.968], [3.831, 7.953, 3.429], [3.339, 4.331, 0.456], [3.593, 3.012, 7.985], [3.179, 1.75, 10.972]], "Si": [[0.453, 10.749, 0.508], [8.128, 3.943, 10.844], [6.614, 5.891, 5.8], [4.624, 1.695, 7.933], [4.332, 7.651, 9.538], [9.028, 9.855, 0.945], [0.56, 9.873, 5.095], [8.195, 5.483, 8.366], [9.103, 9.085, 3.914], [4.276, 0.583, 10.585], [4.751, 8.187, 6.412], [7.125, 1.417, 5.981], [2.314, 2.05, 7.528], [11.309, 9.452, 7.877], [3.498, 2.668, 3.587], [6.169, 3.54, 4.41], [2.577, 7.899, 4.417], [3.908, 5.847, 0.297], [2.938, 2.809, 0.823], [10.998, 4.763, 11.061], [6.6, 5.21, 1.751], [11.275, 1.817, 9.68], [2.292, 9.708, 9.892], [6.361, 9.997, 4.724], [8.673, 1.536, 1.081], [8.854, 6.06, 3.555], [10.186, 6.666, 8.921], [0.272, 1.741, 2.17], [1.325, 1.5, 4.872], [9.07, 0.265, 8.125]], "Y": [[0.828, 5.072, 3.124], [4.671, 8.403, 1.633], [7.282, 8.854, 9.612], [5.697, 0.75, 2.517]]}}, "structure_relaxed_by_dft": {"cubic_cell_side_angstrom": 11.313, "positions_angstrom": {"O": [[10.105, 2.058, 1.642], [7.779, 9.219, 4.873], [8.093, 8.815, 0.163], [6.656, 0.294, 4.889], [6.849, 4.431, 0.361], [1.436, 2.623, 1.443], [5.261, 6.085, 1.319], [5.186, 1.254, 9.398], [4.993, 2.407, 4.223], [1.543, 6.709, 4.224], [9.882, 1.43, 8.934], [3.515, 10.71, 9.737], [8.416, 0.999, 6.809], [3.373, 0.779, 7.327], [4.998, 11.293, 0.567], [11.261, 3.299, 10.327], [1.188, 1.802, 8.629], [0.629, 9.031, 6.478], [3.106, 7.125, 0.774], [4.997, 7.921, 8.028], [9.719, 5.532, 7.766], [3.228, 7.967, 5.959], [0.538, 5.104, 1.006], [5.63, 4.634, 5.428], [5.306, 8.441, 10.541], [6.298, 4.149, 2.914], [3.953, 2.301, 2.012], [7.77, 6.161, 2.277], [8.728, 9.792, 2.523], [1.739, 9.318, 4.172], [0.32, 2.171, 3.758], [2.814, 8.22, 9.483], [2.726, 4.006, 3.68], [1.046, 10.021, 8.92], [7.948, 10.707, 8.887], [5.743, 9.943, 3.216], [8.316, 2.375, 11.059], [1.574, 2.492, 6.151], [10.376, 9.819, 4.514], [4.327, 6.072, 10.019], [10.594, 8.117, 8.499], [1.807, 9.901, 0.12], [5.37, 9.634, 5.973], [7.897, 5.801, 4.863], [10.175, 10.547, 7.579], [7.508, 1.623, 2.173], [0.795, 0.127, 5.435], [8.491, 6.824, 9.309], [11.169, 5.976, 9.939], [7.007, 5.771, 7.339], [7.414, 2.737, 5.043], [0.226, 0.657, 10.804], [9.382, 4.784, 0.016], [10.0, 4.99, 3.428], [5.752, 7.208, 5.603], [9.464, 7.537, 3.698], [2.735, 1.317, 4.087], [10.613, 9.623, 0.594], [0.627, 0.161, 1.978], [8.753, 0.04, 0.486], [7.832, 4.185, 9.24], [5.897, 1.795, 6.962], [3.824, 7.956, 3.416], [3.337, 4.321, 0.45], [3.6, 3.016, 8.0], [3.17, 1.735, 10.952]], "Si": [[0.471, 10.735, 0.525], [8.12, 3.933, 10.824], [6.594, 5.878, 5.781], [4.63, 1.698, 7.934], [4.322, 7.634, 9.524], [9.03, 9.834, 0.939], [0.56, 9.876, 5.096], [8.182, 5.461, 8.344], [9.095, 9.076, 3.914], [4.267, 0.567, 10.567], [4.746, 8.185, 6.406], [7.127, 1.429, 5.976], [2.32, 2.057, 7.533], [11.285, 9.442, 7.875], [3.501, 2.662, 3.579], [6.167, 3.536, 4.389], [2.574, 7.902, 4.411], [3.902, 5.841, 0.294], [2.928, 2.8, 0.813], [10.994, 4.758, 11.053], [6.588, 5.216, 1.736], [11.271, 1.811, 9.68], [2.289, 9.689, 9.883], [6.357, 9.995, 4.725], [8.66, 1.528, 1.081], [8.845, 6.048, 3.545], [10.17, 6.651, 8.906], [0.269, 1.739, 2.175], [1.324, 1.516, 4.879], [9.053, 0.274, 8.13]], "Y": [[0.833, 5.074, 3.132], [4.631, 8.449, 1.61], [7.266, 8.844, 9.598], [5.685, 0.737, 2.505]]}}, "run_times": ["melt and quench on the learned potential PET-MAD-S 1.6 (with VASP's single points, to correct its pressure), 6 runs (97 to 102 atoms): 4,689 to 10,031 s each on 4 vCPUs (AMD EPYC, Intel Xeon).", "r²SCAN+rVV10 relaxation in VASP, 6 runs (97 to 102 atoms): 278 to 676 s each on 16 vCPUs (AMD EPYC).", "r²SCAN response to a field in VASP, 3 runs (97 to 102 atoms): 1,755 to 2,479 s each on 16 vCPUs (AMD EPYC).", "r²SCAN+rVV10 force constants in VASP, 3 runs (97 to 102 atoms): 431 to 699 s each on 16 vCPUs (AMD EPYC, Intel Xeon).", "r²SCAN+rVV10 elastic constants in VASP, 5 runs (97 to 102 atoms): 1,066 to 1,884 s each on 16 vCPUs (AMD EPYC, Intel Xeon).", "HSE06 levels in VASP, 3 runs (97 to 102 atoms): 194 to 211 s each on 16 vCPUs (AMD EPYC).", "r²SCAN optical spectrum in VASP, 3 runs (97 to 102 atoms): 395 to 840 s each on 16 vCPUs (AMD EPYC, Intel Xeon).", "r²SCAN response to a field in VASP (again, by damped steps, as the Born charges had missed their sum rule), 2 runs (97 to 102 atoms): 909 to 3,107 s each on 16 vCPUs (AMD EPYC, Intel Xeon)."]}